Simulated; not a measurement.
{"formula": "HfMo2O8", "space_group": "C2/c", "property": "electric field gradients and quadrupole couplings", "method": {"name": "r²SCAN", "program": "dft", "known_error": "In our tests on 74 crystals, 83 quadrupole couplings of various elements lay typically 10% from the measured ones, and within 25% four times in five, though small ones can be far off."}, "notes": ["The gradients are for atoms at rest. Vzz is the tensor's principal value of largest size. A coupling is the size of eQVzz/h, for the isotope's tabulated quadrupole moment Q (Stone, IAEA, INDC(NDS)-0833, 2021). A site's number counts its element's sites in the structure's order.", "Spin–orbit coupling is left out, which can move the gradients at and beside Hf. In our tests it moved some heavy elements' by next to nothing, and Bi's in Bi₂Se₃ by over half.", "The remaining notes are on the crystal's structure and ground state.", "In a wide-gap oxide of Ti, V, Nb, Ta, Mo or W, the gap in r²SCAN is typically 0 to 15% below the measured edge of absorption, by our tests."], "caution": "Some of these results are doubtful; see the notes after them.", "structure": {"cell": {"a": 11.455, "b": 7.881, "c": 7.444, "beta": 122.29}, "sites": [["Hf", "4e", 0, 0.0192, 0.25], ["Mo", "8f", 0.2179, 0.2781, 0.7577], ["O", "8f", 0.093, 0.1127, 0.5799], ["O", "8f", 0.1334, 0.4629, 0.6639], ["O", "8f", 0.1451, 0.2034, 0.2872], ["O", "8f", 0.1533, 0.1644, 0.9381]], "relaxed_in": "r²SCAN", "starting_structure": "a calculated one from the Materials Project"}, "values": {"sites": {"Hf": {"Vzz_1e21_V_per_m2": 10.1, "asymmetry": 0.35, "isotope": "177Hf", "quadrupole_coupling_size_MHz": 819, "highest_NQR_line_MHz": 173}, "Mo": {"Vzz_1e21_V_per_m2": -15.3, "asymmetry": 0.68, "isotope": "95Mo", "quadrupole_coupling_size_MHz": 8.13, "highest_NQR_line_MHz": 2.27}, "O1": {"Vzz_1e21_V_per_m2": 4.63, "asymmetry": 0.94, "Vzz_axis": "at 21° to its shortest bond (to Mo)", "isotope": "17O", "quadrupole_coupling_size_MHz": 2.87, "highest_NQR_line_MHz": 0.766}, "O2": {"Vzz_1e21_V_per_m2": 1.81, "asymmetry": 0.75, "Vzz_axis": "at 79° to its shortest bond (to Mo)", "isotope": "17O", "quadrupole_coupling_size_MHz": 1.12, "highest_NQR_line_MHz": 0.308}, "O3": {"Vzz_1e21_V_per_m2": -4.34, "asymmetry": 0.21, "Vzz_axis": "at 74° to its shortest bond (to Mo)", "isotope": "17O", "quadrupole_coupling_size_MHz": 2.69, "highest_NQR_line_MHz": 0.799}, "O4": {"Vzz_1e21_V_per_m2": -3.5, "asymmetry": 0.95, "Vzz_axis": "at 87° to its shortest bond (to Mo)", "isotope": "17O", "quadrupole_coupling_size_MHz": 2.16, "highest_NQR_line_MHz": 0.577}}}, "ground_state": {"method": "r²SCAN", "program": "dft", "energy_above_hull_meV_per_atom": 0, "magnetic_order": "none"}, "notes_on_the_results": {"notes": ["By Löwdin's projections, O1's p orbital along the axis of Vzz holds 1.54 electrons, and the two across it 1.68 each on average; O3's p orbital along the axis of Vzz holds 1.68 electrons, and the two across it 1.56 each on average; O4's p orbital along the axis of Vzz holds 1.73 electrons, and the two across it 1.62 each on average. These counts move charge from anions to cations, so they compare only between sites with like neighbours, and to about 0.03 electron. So small an imbalance says little about the gradient.", "Where the asymmetry is near 1, Vzz's sign and axis say little."]}, "run_times": {"this_property": ["r²SCAN single point with electric field gradients (22 atoms, 144 k-points): 9 s on 16 vCPUs (AMD EPYC).", "r²SCAN single point (22 atoms, 144 k-points): 16 s on 16 vCPUs (AMD EPYC).", "Together these used 6.7 vCPU-minutes."]}}